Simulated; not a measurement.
{"formula": "TiPN3", "space_group": "C2/c", "property": "electric field gradients and quadrupole couplings", "method": {"name": "r²SCAN", "program": "dft", "known_error": "In our tests on 74 crystals, 83 quadrupole couplings of various elements lay typically 10% from the measured ones, and within 25% four times in five, though small ones can be far off."}, "notes": ["The gradients are for atoms at rest. Vzz is the tensor's principal value of largest size. A coupling is the size of eQVzz/h, for the isotope's tabulated quadrupole moment Q (Stone, IAEA, INDC(NDS)-0833, 2021). A site's number counts its element's sites in the structure's order."], "caution": "Some of these results are doubtful; see the notes after them.", "values": {"sites": {"Ti1": {"Vzz_1e21_V_per_m2": 2.95, "asymmetry": 0.44, "isotope": "49Ti", "quadrupole_coupling_size_MHz": 17.6, "highest_NQR_line_MHz": 3.7}, "Ti2": {"Vzz_1e21_V_per_m2": -7.6, "asymmetry": 0.58, "isotope": "49Ti", "quadrupole_coupling_size_MHz": 45.4, "highest_NQR_line_MHz": 9.38}, "P": {"Vzz_1e21_V_per_m2": -2.57, "asymmetry": 0.24}, "N1": {"Vzz_1e21_V_per_m2": 3.6, "asymmetry": 0.45, "Vzz_axis": "towards a neighbouring P", "isotope": "14N", "quadrupole_coupling_size_MHz": 1.78, "highest_NQR_line_MHz": 1.54}, "N2": {"Vzz_1e21_V_per_m2": 3.53, "asymmetry": 0.14, "Vzz_axis": "towards a neighbouring P", "isotope": "14N", "quadrupole_coupling_size_MHz": 1.75, "highest_NQR_line_MHz": 1.37}, "N3": {"Vzz_1e21_V_per_m2": -5.84, "asymmetry": 0.93, "Vzz_axis": "at 86° to its shortest bond (to P)", "isotope": "14N", "quadrupole_coupling_size_MHz": 2.89, "highest_NQR_line_MHz": 2.84}}}, "structure": {"cell": {"a": 9.349, "b": 8.65, "c": 4.965, "beta": 101.72}, "sites": [["Ti", "4e", 0, 0.104, 0.25], ["Ti", "4e", 0, 0.7156, 0.25], ["P", "8f", 0.2004, 0.413, 0.2936], ["N", "8f", 0.12, 0.0953, 0.6386], ["N", "8f", 0.1197, 0.2656, 0.1309], ["N", "8f", 0.1455, 0.4355, 0.5913]], "relaxed_in": "r²SCAN", "starting_structure": "a calculated one from the Materials Project"}, "ground_state": {"method": "r²SCAN", "program": "dft", "energy_above_hull_meV_per_atom": 76, "magnetic_order": "none"}, "notes_on_the_results": {"notes": ["By Löwdin's projections, N1's p orbital along the axis of Vzz holds 1.35 electrons, and the two across it 1.53 each on average; N2's p orbital along the axis of Vzz holds 1.34 electrons, and the two across it 1.50 each on average; N3's p orbital along the axis of Vzz holds 1.66 electrons, and the two across it 1.40 each on average. These counts move charge from anions to cations, so they compare only between sites with like neighbours, and to about 0.03 electron. In our tests such counts followed large changes of a gradient, but not always those of about 10%.", "Where the asymmetry is near 1, Vzz's sign and axis say little.", "The remaining notes are on the crystal's structure and ground state.", "Started from a learned potential's guess instead, DFT relaxes the crystal into another form, with space group C2/c and 10.47 Å³ per atom, which is 76 meV per atom lower.", "The crystal lies 76 meV per atom above another structure of this formula, one from our own calculations in space group C2/c too but with its atoms arranged differently.", "At its size, the gap in r²SCAN is typically 20 to 40% too narrow, by our tests, and can be under half the real one."]}, "run_times": {"this_property": ["r²SCAN single point with electric field gradients (20 atoms, 216 k-points): 8 s on 16 vCPUs (AMD EPYC).", "r²SCAN single point (20 atoms, 216 k-points): 10 s on 16 vCPUs (AMD EPYC).", "Together these used 4.8 vCPU-minutes."]}}